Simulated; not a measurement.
{"formula": "Ta3SeCl7", "space_group": "P3m1", "property": "effective masses", "method": {"name": "r²SCAN+rVV10 without spin–orbit coupling or phonons, as the bare bands' conductivity masses, averaged over each edge's carriers at 300 K", "program": "The DFT code and BoltzTraP2 26.3.1", "known_error": "We have no test on bands as narrow as its holes', whose masses depend strongly on the functional, and whose real carriers often hop as small polarons, while in our tests the electrons' masses of 12 semiconductors were 8% off HSE06's."}, "notes": ["A carrier's mass is the harmonic mean over directions.", "The distance to the next band is the least at one k-point, among the states within 0.1 eV of the edge."], "caution": "The crystal's structure or ground state is in some doubt; see the notes after the results.", "structure": {"cell": {"a": 6.795, "c": 6.278}, "sites": [["Ta", "3d", 0.1385, 0.8615, 0], ["Se", "1a", 0, 0, 0.3041], ["Cl", "1b", "1/3", "2/3", 0.7842], ["Cl", "3d", 0.5002, 0.4998, 0.2094], ["Cl", "3d", 0.8317, 0.1683, 0.7506]], "relaxed_in": "r²SCAN+rVV10", "starting_structure": "a calculated one from the Alexandria database"}, "values": {"electron_mass_mₑ": 2.8, "electron_masses_by_direction_mₑ": {"in the ab plane": 5.2, "along c": 1.5}, "electron_density_of_states_mass_mₑ": 5.0, "effective_density_of_conduction_states_at_300_K_per_cm3": 2.8e+20, "conduction_bottom_at": "M", "distance_to_the_next_conduction_band_eV": 0.99, "hole_mass_mₑ": 8.4, "hole_masses_by_direction_mₑ": {"in the ab plane": 7.6, "along c": 10}, "hole_density_of_states_mass_mₑ": 11, "effective_density_of_valence_states_at_300_K_per_cm3": 8.5e+20, "valence_top_at": "M", "distance_to_the_next_valence_band_eV": 0.04}, "ground_state": {"method": "r²SCAN+rVV10", "program": "dft", "energy_above_hull_meV_per_atom": 0, "magnetic_order": "none"}, "notes_on_the_results": {"notes": ["The remaining notes are on the crystal's structure and ground state.", "At its size, the gap in r²SCAN+rVV10 is typically 20 to 40% too narrow, by our tests, and can be under half the real one."]}, "run_times": {"this_property": ["r²SCAN+rVV10 single point with band energies (11 atoms, 48 k-points, bands at 31 k-points): 28 s on 4 vCPUs (Intel Xeon).", "r²SCAN+rVV10 single point with band energies, 3 runs (11 atoms, 48 k-points): from 9 s (bands at 155 k-points) to 25 s (bands at 320 k-points) on 16 vCPUs, summing to 54 s.", "BoltzTraP2, band interpolation and Boltzmann transport (11 atoms, 3 bands, 158 irreducible k-points): 2 s on 4 vCPUs (AMD EPYC).", "Together these used 16 vCPU-minutes."]}}